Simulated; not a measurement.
{"formula": "VCrPt2", "space_group": "P4/mmm", "property": "optical response and colour of a metal", "method": {"name": "r²SCAN", "program": "dft", "known_error": "In our tests on 21 metals, its reflectance near 633 nm missed the measured one by 4 percentage points in the median, but by 19 to 28 in copper, TiN and AuAl₂, and in an earlier test by 38 in VN."}, "notes": ["The spectrum is that of independent particles, without local fields or spin–orbit coupling. The free electrons' damping isn't calculated, but taken as 0.1 eV. The transitions between bands are smeared by 0.1 eV, and their lifetimes, which would smooth peaks and dips, are left out.", "A reflectance is a flat surface's at normal incidence, and the colour is that of its mirror reflection in daylight. They and ε are means over polarisations. The film is free-standing and has that mean ε, and the sunlight is AM1.5G. The sphere is far smaller than the wavelength, and a value for a range is a mean over photon energy. The dip is the lowest clear local minimum from 390 to 750 nm, and its place is only rough.", "These are the figures of the magnetic order that is given, and can change much with that order. The plasma energy and colour can be far off if the moments are false.", "The lowest plasmon is taken as the first energy at which ε₁ rises through zero with an ε₂ under 2, or under 5 if that zero is sharp. The strongest peak of energy loss can lie far higher. Over 8 eV ε₁ often grazes zero, so the plasmon can be many eV wide, and another zero could have counted. Its energy hasn't been tested against measurement.", "The remaining notes are on the crystal's structure and ground state.", "r²SCAN puts the magnetic metals Cr, Fe and Co too low in energy beside many of their compounds, so one that has been made can seem unstable, most of all where that element is among its competing phases.", "r²SCAN can give a metal moments that are too large, or that the real one lacks, and can choose the wrong order."], "structure": {"cell": {"a": 3.861, "c": 3.833}, "sites": [["V", "1a", 0, 0, 0], ["Cr", "1c", 0.5, 0.5, 0], ["Pt", "2e", 0, 0.5, 0.5]], "relaxed_in": "r²SCAN", "starting_structure": "a calculated one from the Open Quantum Materials Database"}, "values": {"unscreened_plasma_energy_of_free_electrons_eV": 4.8, "least_unscreened_plasma_energy_over_polarisations_eV": 4.55, "polarisation_of_plasmon_and_onset": "along c", "lowest_plasmon_eV": 11.47, "interband_onset_eV": null, "reflectance_percent": {"450 nm": 62, "550 nm": 58, "633 nm": 55, "650 nm": 54}, "permittivity_at_633_nm": {"ε1": 12, "ε2": 29}, "dip_in_reflectance": {"wavelength_nm": 700, "reflectance_percent": 53}, "interband_ε2": {"0.5 eV": 32, "0.75 eV": 30, "1 eV": 35, "1.25 eV": 34, "1.5 eV": 32, "2 eV": 29, "3 eV": 29, "5 eV": 7.5}, "colour_CIELAB": {"L*": 80, "a*": 0, "b*": -4, "C*": 4}, "sunlight_absorbed_by_an_opaque_piece_percent": 40, "daylight_through_a_10_nm_film_percent": 13, "width_of_hyperbolic_range_eV": 0.0, "absorption_of_a_small_sphere_in_water_um2_per_um3": {"400 to 700 nm": 7.8, "700 to 1350 nm": 4.2}, "mean_interband_ε2_from_800_to_2500_nm": 33}, "ground_state": {"method": "r²SCAN", "program": "dft", "energy_above_hull_meV_per_atom": 35, "magnetic_order": "ferrimagnetic"}, "notes_on_the_results": {"notes": ["The free electrons' plasma energy is 4.80 eV (4.6 across c and 5.3 along c). The plasmon is given for light polarised along c, where the crystal conducts best. That polarisation's ε₁ first rises through zero at 1.39 eV, but with an ε₂ of 19 that is too damped to count as a plasmon. The lowest zero that is sharp, or has little loss, is the plasmon at 11.47 eV.", "Up to 8 eV, the mean ε₂ of the transitions between bands has local peaks of 35 at 1.1 eV and 36 at 2.5 eV. For light polarised along c, the ε₂ of the transitions between bands is already over 1 at 0.3 eV, the lowest energy that is looked at, so no onset is given. A clear window, in which it stays under 1 just above the plasmon, is looked for only where the plasmon lies under 5 eV.", "At 633 nm, depending on the polarisation, it reflects 56% across c and 53% along c, a contrast of 2 points by the unrounded values.", "The absorption of a small sphere of it in water has no strong, clear peak between 0.5 and 5 eV, but rises to 65 μm² per μm³ by 5 eV. The sphere's plasmon needs ε₁ near −3.5 and a small ε₂.", "From 0.69 eV to 1.38 eV, ε₁ is negative for one polarisation and positive for another, and that is the widest of several such stretches. But to count as hyperbolic it has to be larger in size than ε₂ in both, and no such range is 0.05 eV wide. Within that stretch it comes nearest at 0.82 eV, where ε is 13 + 35i across c and −15 + 38i along c."]}, "run_times": {"this_property": ["r²SCAN single point with independent-particle optics (4 atoms, 3,456 k-points, 72 bands, k·p interpolation between the k-points, spin-polarised): 1.8 min on 4 vCPUs (AMD EPYC)."]}}